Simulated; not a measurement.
{"formula": "Mg3SeS2", "space_group": "Immm", "property": "point defect", "of": {"defect": "Tm on Mg's site", "site": ["Mg", "4i", 0, 0, 0.3254]}, "method": {"name": "r²SCAN supercell at one k-point, searched from several starting structures in PBEsol, corrected for its size, and set against HSE06's band edges, with the 4f electrons of Tm held in the core, as many as Tm³⁺ has", "program": "VASP 6.6.1, with our DFT code for the band edges and the permittivity, and pydefect 0.10.1 for the correction", "known_error": "This sort of defect wasn't checked systematically, but donors' levels deeper than 0.1 eV were 0.4 eV from measured ones on average, and anion vacancies' 0.6 eV; any level at which the 4f shell of Tm gains or loses an electron is missing, and so is any charge that needs one; formation energies were 0.5 eV off for Schottky and Frenkel pairs, nearly all in halides, and a like calculation of neutral oxygen vacancies was 0.8 eV off."}, "notes": ["Charges from +1 to −1 were calculated, in a supercell of 54 atoms whose images lie 11.2 Å apart. There, at one mean-value k-point, away from Γ, VASP relaxed eleven defect structures with PBEsol, and then, with r²SCAN, the best at each charge that the defect held. A relaxation stops, often at its first step in the second functional, once it is predicted to gain under 4 meV more in the first or 8 meV in the second, and that gain is counted. One that runs out of steps may have up to 50 meV left. The size correction (after Kumagai and Oba) uses a static permittivity of 15.5 to 17.0 by axis. Of two sites it is on the one that is lowest at a charge of +1, by 0.01 eV in PBEsol. Its other charges were started only there, and on another site its levels may differ.", "Aligned by the mean electrostatic potential, HSE06's valence-band top lies 0.37 eV below r²SCAN's, and its conduction-band bottom 0.08 eV below r²SCAN's, whose gap is 2.93 eV with the supercell's settings. Unless it is said below, a deep level stays put while those edges move, so its depth changes by that edge's shift.", "The remaining notes are on the crystal's structure and ground state.", "The gap in r²SCAN is typically 20 to 30% too narrow, by our tests."], "caution": "Some of these results are doubtful; see the notes after them.", "structure": {"cell": {"a": 3.74, "b": 5.302, "c": 11.236}, "sites": [["Mg", "2a", 0, 0, 0], ["Mg", "4i", 0, 0, 0.3254], ["Se", "2d", 0.5, 0, 0.5], ["S", "4j", 0.5, 0, 0.1665]], "relaxed_in": "r²SCAN", "starting_structure": "a calculated one from the Alexandria database"}, "values": {"host_band_gap_eV": 3.22, "stable_charges": [1, 0], "further_charges_may_be_stable": true, "transition_levels": [{"charges": "+1/0", "above_valence_band_eV": 3.2, "below_conduction_band_eV": 0.02, "kind": "shallow donor"}], "formation_energy_with_fermi_level_at_valence_band_top_eV": {"+1": -2.3, "0": 0.91}, "formation_energy_with_fermi_level_in_mid_gap_eV": -0.68, "growth_for_these_energies": {"favours_the_defect": "most", "chemical_potentials_from_elements_at_0_K_eV": {"Tm": -1.15, "Mg": 0.0}, "in_equilibrium_with": ["the phases into which the crystal would decompose, in its place", "elemental Mg", "solid MgS from the Materials Project", "solid Tm₅S₆ from Alexandria"]}}, "ground_state": {"method": "r²SCAN", "program": "our DFT code", "energy_above_hull_meV_per_atom": 15, "magnetic_order": "none"}, "notes_on_the_results": {"notes": ["The level (+1/0) is shallow: no deeper state of its electron was found by a search that began in PBEsol, and a hydrogen-like model with a calculated band mass of 0.34 free-electron masses binds it by roughly 0.018 eV.", "At a charge of +1, it has 4 S at 2.63 to 2.67 Å and 2 Se at 2.76 Å, where Mg had 4 S at 2.59 to 2.65 Å and 2 Se at 2.71 Å.", "The competing phases have Tm only as trivalent, so a real phase with another valence could raise the defect's least cost. These energies put the crystal 15 meV per atom above its competing phases of other formulas, which is within the functional's error, so it is taken as level with them, which narrows the chemical potentials' range or fixes them.", "The 4f electrons of Tm are held in the core, so any band edge, level or trapping that they would bring is left out. At a charge of −1 the extra electrons spread widely from each of the search's usual starting structures that settled in PBEsol, whose conduction band lies too low. So four distorted starting structures were relaxed again at a k-point where that band lies 0.21 eV higher. None gave a settled structure with those electrons localised in the gap. A DX centre isn't ruled out.", "With the Fermi level at the valence-band top, the formation energy is 5.23 eV at a charge of −1. By these runs that charge is never stable, and in a larger cell the defect may not keep it.", "With the Fermi level less than 2.30 eV above the valence-band top its energy is below zero, so it would form until it had pushed the Fermi level back.", "Only the nearest neighbours are listed, so longer bonds may be left out. HSE06 often makes so wide a gap too narrow, by a few tenths of an eV or, in the widest, by over 2 eV, so levels may lie further from one edge or both than is given, and one just inside the true gap may be missed. The edges' error also passes into the formation energies of charged states, and of those with a shallow or localised carrier."]}, "run_times": {"this_property": ["Our DFT code, r²SCAN single point (6 atoms, 72 k-points): 7 s on 4 vCPUs (AMD EPYC).", "Our DFT code, HSE06 single point with band energies (6 atoms, 72 k-points, bands at 1 k-point): 22 s on 16 vCPUs (AMD EPYC).", "Our DFT code, r²SCAN single point with band energies (6 atoms, 243 k-points, bands at 4 k-points): 10 s on 4 vCPUs (AMD EPYC).", "Our DFT code, r²SCAN DFPT Γ-point phonons, permittivity and Born charges with their ground state (6 atoms, 135 k-points, further k-points of its own for the field's response): 13 s on 16 vCPUs (AMD EPYC).", "pydefect, finite-size charge corrections, 15 runs: 2 to 4 s each on 4 vCPUs, summing to 34 s.", "Its runs, timed or not, include those on the perfect crystal, and any on an element, but not those behind its hull of competing phases."]}}